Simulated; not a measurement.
{"formula": "KAg2PS4", "space_group": "I-42m", "property": "the gap in a hybrid that is tuned to an exact condition in this crystal", "method": {"name": "an optimally tuned hybrid, starting from the crystal as relaxed in r²SCAN", "program": "Our DFT code; Quantum ESPRESSO 7.5 and the patched development version 8.0dev_s227 for the tuning; Wannier90 4.0.3", "run_in": "an optimally tuned hybrid with spin–orbit coupling", "in_general": "It is a PBE-based variant of Wing et al.'s hybrid (arXiv:2012.03278). Exact exchange has a share 1/ε∞ at long range. At short range it is tuned until removing an electron from a valence Wannier function costs its level's depth. Elements beyond Ni bring spin–orbit coupling. On 16 simple solids' measured cells, ours missed measured gaps by 0.13 eV on average, 0.4 at worst, allowing for omitted zero-point motion. Quantum ESPRESSO gives the energies, Wannier90 the function, pydefect the images' term and our DFT code the bands. Our own scripts find the share and the function's level and spread, and take spin–orbit coupling and off-mesh edges from a simpler hybrid.", "caveats": ["With r²SCAN's permittivity in place of a hybrid's, this version's gaps lay 0.1 eV under the published method's on average in 16 solids, and 0.3 eV under at most."]}, "notes": ["The crystal as relaxed in r²SCAN was calculated, with no atom moved, in a hybrid based on PBE whose share of exact exchange changes smoothly with the distance between electrons, from one value to another, and is half-way at 1.3 Å. That distance, set by a range parameter of 0.2 per bohr, is held fixed. Quantum ESPRESSO and Wannier90 tuned the share, and our DFT code gave the bands."], "structure": {"cell": {"a": 6.632, "c": 8.247}, "sites": [["K", "2a", 0, 0, 0], ["Ag", "4d", 0, 0.5, 0.25], ["P", "2b", 0, 0, 0.5], ["S", "8i", 0.1813, 0.1813, 0.3601]], "relaxed_in": "r²SCAN", "starting_structure": "a measured one from the Crystallography Open Database"}, "values": {"band_gap_by_the_optimally_tuned_hybrid_in_eV": 2.86, "excess_of_the_least_direct_gap_over_the_band_gap_by_the_optimally_tuned_hybrid_in_eV": 0.53, "tuned_share_of_exact_exchange_at_short_range_in_%": 30.4, "spread_of_the_Wannier_function_that_it's_tuned_on_in_Å²": 3.04}, "notes_on_the_results": {"notes": ["At long range the share is 18.7%, the inverse of the electronic permittivity, which by perturbation theory in r²SCAN is 5.35, the mean of the principal values 4.90, 5.58 and 5.58.", "The share at short range was tuned on a Wannier function of the topmost isolated valence bands (18 per formula unit). Of the functions nearest to S, which make up 73% of the levels near the valence top, it had the highest mean level in a first trial. Its centre is at S, and its spread is 3.04 Å².", "In exact theory, taking an electron out of the highest filled level costs just that level's depth. A solid's bands are too spread out to show whether a hybrid obeys this, so it is asked of the function. In a cell of 48 atoms, with 0.38 eV added for the hole's periodic images, taking the electron out cost 0.06 eV more than the depth at a share of 27%, and 0.01 eV less than the depth at a share of 31%. A straight line through those gives the tuned share, 30.4%. An error of a tenth in the images' term would move that by 2.0 points.", "Band gap in the tuned hybrid, with spin–orbit coupling: 2.86 eV, indirect, from the zone-boundary point k = (0, 0, 1) to Γ. The least direct gap is 3.39 eV, at the zone-boundary point k = (0, 0, 1). Without the coupling the band gap is 2.87 eV. Here k is in the reciprocal axes of the conventional cell."]}, "run_times": {"this_calculation": ["Our DFT code, r²SCAN DFPT permittivity and Born charges with their ground state (8 atoms, 5×5×5 k-mesh, 5×5×5 k-mesh for the density and further k-points of its own for the field's response): 19 s on 16 vCPUs (Intel Xeon).", "pydefect, image-charge correction: 2 s on 4 vCPUs (AMD EPYC).", "Our DFT code, PBE-based global hybrid single point with band energies (8 atoms, 75 k-points, bands at 3 k-points): 57 s on 16 vCPUs (Intel Xeon).", "Our DFT code, range-separated hybrid single point (8 atoms, 75 k-points): 15 s on 16 vCPUs (AMD EPYC).", "Our DFT code, r²SCAN+SOC single point with band energies (8 atoms, 45 k-points, with a search for the band edges over many further k-points): 9 s on 16 vCPUs (AMD EPYC).", "Our DFT code, PBE-based global hybrid+SOC single point with band energies (8 atoms, 75 k-points, bands at 1 k-point): 2.2 min on 16 vCPUs (AMD EPYC)."]}}